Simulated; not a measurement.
{"formula": "MgZnSe2", "space_group": "Pmc2_1", "property": "point defect", "of": {"defect": "Zn on Se's site", "site": ["Se", "2b", 0.5, 0.3436, 0.8662]}, "method": {"name": "r²SCAN+rVV10 supercell at one k-point, searched from several starting structures in PBEsol, corrected for its size, and set against HSE06's band edges", "program": "VASP 6.6.1, with our DFT code for the band edges and the permittivity, and pydefect 0.10.1 for the correction"}, "notes": ["Charges from +2 to −4 were calculated, in a supercell of 48 atoms whose images lie 9.8 Å apart. There, at one mean-value k-point, away from Γ, VASP relaxed 24 defect structures with PBEsol, and then, with r²SCAN+rVV10, the best at each charge that the defect held. A relaxation stops, often at its first step in the second functional, once it is predicted to gain under 4 meV more in the first or 8 meV in the second, and that gain is counted. One that runs out of steps may have up to 50 meV left. The size correction (after Kumagai and Oba) uses a static permittivity of 7.6 to 8.1 by axis. Of two sites it is on the one that is lowest at a charge of −4, by 0.28 eV in PBEsol. Its other charges were started only there, and on another site its levels may differ.", "The remaining notes are on the crystal's structure and ground state.", "The gap in r²SCAN+rVV10 is typically 20 to 30% too narrow, by our tests."], "caution": "Some of these results are doubtful; see the notes after them.", "values": {"host_band_gap_eV": 3.0, "stable_charges": [2, 1, 0, -1], "further_charges_may_be_stable": true, "transition_levels": [{"charges": "+2/+1", "above_valence_band_eV": 1.39, "below_conduction_band_eV": 1.61}, {"charges": "+1/0", "above_valence_band_eV": 1.92, "below_conduction_band_eV": 1.08}, {"charges": "0/-1", "above_valence_band_eV": 2.7, "below_conduction_band_eV": 0.3}], "formation_energy_with_fermi_level_at_valence_band_top_eV": {"+2": 0.04, "+1": 1.43, "0": 3.35, "-1": 6.06, "-2": 9.41, "-3": 13.03}, "formation_energy_with_fermi_level_in_mid_gap_eV": 2.93, "growth_for_these_energies": {"favours_the_defect": "most", "chemical_potentials_from_elements_at_0_K_eV": {"Zn": 0.0, "Se": -1.66}, "in_equilibrium_with": ["the phases into which the crystal would decompose, in its place", "elemental Zn", "solid ZnSe from the Materials Project"]}, "opposite_growth": {"chemical_potentials_from_elements_at_0_K_eV": {"Zn": -1.59, "Se": -0.07}, "in_equilibrium_with": ["the phases into which the crystal would decompose, in its place", "solid MgSe from the Materials Project", "solid ZnSe from the Materials Project", "solid MgSe₂ from the Materials Project"], "adds_to_formation_energy_eV": 3.18}, "unpaired_electrons": {"+2": 0, "+1": 1, "0": 0, "-1": 1}, "capture_of_a_carrier": {"charge_before": 2, "captures": "electron", "zero_phonon_line_eV": 1.61, "relaxation_energy_eV": 0.7, "mean_phonon_energy_meV": 17, "huang_rhys_factor": 41.2, "classical_barrier_to_nonradiative_capture_eV": 0.3, "emission_peak_if_radiative_eV": 0.91, "emission_width_at_300_K_eV": 0.46}}, "structure": {"cell": {"a": 4.081, "b": 7.11, "c": 6.685}, "sites": [["Mg", "2a", 0, 0.1706, 0], ["Zn", "2b", 0.5, 0.3363, 0.4994], ["Se", "2a", 0, 0.1738, 0.3841], ["Se", "2b", 0.5, 0.3436, 0.8662]], "relaxed_in": "r²SCAN+rVV10", "starting_structure": "a calculated one from the Alexandria database"}, "ground_state": {"method": "r²SCAN+rVV10", "program": "our DFT code", "energy_above_hull_meV_per_atom": 27, "magnetic_order": "none"}, "notes_on_the_results": {"notes": ["Aligned by the mean electrostatic potential, HSE06's valence-band top lies 0.33 eV below r²SCAN+rVV10's, and its conduction-band bottom 0.18 eV above r²SCAN+rVV10's, whose gap is 2.49 eV with the supercell's settings. Unless it is said below, a deep level stays put while those edges move, so its depth changes by that edge's shift.", "At a charge of −1, with one unpaired electron and 41% of the atoms' spin on two Zn, it has 2 Zn at 2.30 to 2.33 Å and 2 Mg at 2.67 Å, where Se had 2 Zn at 2.45 Å and 2 Mg at 2.55 Å, and lies 0.5 Å off the site. At a charge of 0, it has 2 Zn at 2.31 to 2.39 Å and 2 Mg at 2.85 Å, where Se had 2 Zn at 2.45 Å and 2 Mg at 2.55 Å, and lies 0.5 Å off the site. At a charge of +1, with one unpaired electron and 62% of the atoms' spin on three Zn, it has 2 Zn at 2.45 to 2.51 Å and 2 Mg at 3.00 Å, where Se had 2 Zn at 2.45 Å and 2 Mg at 2.55 Å, and lies 0.5 Å off the site. At a charge of +2, it has 2 Zn at 2.75 to 2.78 Å and 2 Mg at 3.11 to 3.20 Å, where Se had 2 Zn at 2.45 Å and 2 Mg at 2.55 Å, and lies 0.6 Å off the site.", "At a charge of −2 it or the atoms near it can rearrange, but the best such structure that was found misses being stable by 0.35 eV where it comes nearest: it has 3 Zn at 2.33 to 2.44 Å and 2 Mg at 2.64 to 2.70 Å, where Se had 2 Zn at 2.45 Å and 2 Mg at 2.55 Å, and lies 0.9 Å off the site, and one Zn atom has moved 1.6 Å towards the defect's site.", "These energies put the crystal 27 meV per atom above its competing phases of other formulas, which is within the functional's error, so it is taken as level with them, which narrows the chemical potentials' range or fixes them.", "At a charge of +2 the defect can capture an electron from the conduction-band bottom, which frees 1.61 eV. The atoms then move, by 4.9 amu^½ Å in mass-weighted distance, and give 0.70 eV to phonons, so the emission peaks at 0.91 eV. Of that relaxation, 0.12 eV is the correction for the cell's size, mostly for the ions' polarisation beyond it. The motion and its forces are only those within the cell. By the forces that set off that motion, the phonons' mean energy is 17 meV, and so the Huang–Rhys factor is 41. That makes the band 0.26 eV wide at half its height in the cold, and 0.46 eV at 300 K. The two states' parabolas cross 0.30 eV up, which is the classical barrier to capture without light. Any error in HSE06's gap passes into these energies. Stiff modes rule the phonons' mean energy, so the Huang–Rhys factor is a lower bound. In our tests in GaN, this method's emission peaks were 0.15 to 0.9 eV too low.", "A separate search, for the crystal's doping limits, found this defect lower, with a formation energy at the valence-band top of −0.25 eV at a charge of +4, though perhaps on another site. So a stable charge or a level may be missing or wrong here.", "With the Fermi level at the valence-band top, the formation energy is 17.27 eV at a charge of −4. By these runs that charge is never stable, and in a larger cell the defect may not keep it.", "The size correction reaches 1.9 eV, so the energy at a charge of −3 is less sure. Only the nearest neighbours are listed, so longer bonds may be left out. HSE06 often makes so wide a gap too narrow, by a few tenths of an eV or, in the widest, by over 2 eV, so levels may lie further from one edge or both than is given, and one just inside the true gap may be missed. The edges' error also passes into the formation energies of charged states, and of those with a shallow or localised carrier.", "Another form of this crystal is 3 meV per atom lower, so this one may be unstable to a distortion that this supercell can't hold."], "on_the_method": {"known_error": "This sort of defect wasn't checked systematically, but donors' levels deeper than 0.1 eV were 0.4 eV from measured ones on average, and anion vacancies' 0.6 eV; formation energies were 0.5 eV off for Schottky and Frenkel pairs, nearly all in halides, and a like calculation of neutral oxygen vacancies was 0.8 eV off."}}, "run_times": {"this_property": ["Our DFT code, r²SCAN single point, 2 runs (8 atoms): 7 s (54 k-points) and 10 s (192 k-points) on 4 vCPUs (AMD EPYC).", "Our DFT code, r²SCAN single point with band energies, 2 runs (8 atoms, 54 k-points): 8 s (bands at 4 k-points) and 16 s (bands at 78 k-points) on 4 vCPUs (AMD EPYC).", "Our DFT code, HSE06 single point (8 atoms, 54 k-points): 43 s on 16 vCPUs (Intel Xeon).", "Our DFT code, r²SCAN single point with band energies (8 atoms, 108 k-points, bands at 4 k-points): 7 s on 4 vCPUs (AMD EPYC).", "Our DFT code, r²SCAN DFPT Γ-point phonons, permittivity and Born charges with their ground state (8 atoms, 90 k-points, further k-points of its own for the field's response): 95 s on 16 vCPUs (Intel Xeon).", "pydefect, finite-size charge corrections, 28 runs: 1 to 3 s each on 4 vCPUs (AMD EPYC), summing to 52 s.", "Its runs, timed or not, include those on the perfect crystal, and any on an element, but not those behind its hull of competing phases."]}}